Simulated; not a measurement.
{"formula": "PtGe13Si17P", "space_group": "P1", "property": "relaxed structure and formation energy", "method": {"name": "r²SCAN", "program": "dft", "known_error": "On alloys and other crystals with few anions or none in our tests, it missed measured formation enthalpies by 0.05 eV per atom and volumes by 1.5% on average. Its competing phases and elements may have used any of our builds. Put on one zero, their energies agreed within 0.13 meV per atom in nine of ten, but about one magnetic run in fifty ended in another state."}, "notes": ["A learned potential took the relaxation's first steps, and DFT finished it. No distortion of lower symmetry was looked for, except any that an order of spins or orbitals brings, so the crystal may be unstable against one.", "The values with spin–orbit coupling rest on a further run, with no atom moved. All the others leave it out.", "The hull is built from a list of measured and predicted phases of these elements, in the same method. Most of those were relaxed by a learned potential and then loosely by DFT, which in a few left the potential's cell as it was.", "In our tests the cohesive energies of 22 transition metals missed by 0.4 eV per atom on average, and a compound carries its elements' errors in proportion.", "The states at the Fermi level are averaged over about 0.1 eV.", "A label such as Ge1 counts that element's sites, in the structure's order.", "Our list of phases has no other structure of this formula, so none was compared."], "structure": {"cell": {"a": 6.811, "b": 10.246, "c": 10.298, "alpha": 81.16, "beta": 83.93, "gamma": 71.52}, "sites": [["Pt", "1a", 0.0029, 0.003, 0], ["Ge", "1a", 0.3458, 0.8025, 0.3474], ["Ge", "1a", 0.3504, 0.6703, 0.7218], ["Ge", "1a", 0.3492, 0.2914, 0.8579], ["Ge", "1a", 0.4726, 0.1844, 0.4287], ["Ge", "1a", 0.4858, 0.0526, 0.8064], ["Ge", "1a", 0.4823, 0.6837, 0.9318], ["Ge", "1a", 0.4784, 0.5606, 0.3052], ["Ge", "1a", 0.8447, 0.3563, 0.6653], ["Ge", "1a", 0.863, 0.9712, 0.8035], ["Ge", "1a", 0.8606, 0.6035, 0.9157], ["Ge", "1a", 0.9699, 0.3588, 0.8778], ["Ge", "1a", 0.9776, 0.1169, 0.6182], ["Ge", "1a", 0.9759, 0.5028, 0.4899], ["Si", "1a", 0.3393, 0.5497, 0.105], ["Si", "1a", 0.3365, 0.1726, 0.2231], ["Si", "1a", 0.3502, 0.0404, 0.6032], ["Si", "1a", 0.3491, 0.4198, 0.4789], ["Si", "1a", 0.4658, 0.3173, 0.0614], ["Si", "1a", 0.4724, 0.432, 0.68], ["Si", "1a", 0.4808, 0.8132, 0.5506], ["Si", "1a", 0.48, 0.9408, 0.1723], ["Si", "1a", 0.8281, 0.2225, 0.0545], ["Si", "1a", 0.8482, 0.7394, 0.5343], ["Si", "1a", 0.8464, 0.8751, 0.1561], ["Si", "1a", 0.8472, 0.11, 0.4125], ["Si", "1a", 0.8518, 0.4879, 0.285], ["Si", "1a", 0.9699, 0.8811, 0.3618], ["Si", "1a", 0.9782, 0.7449, 0.7368], ["Si", "1a", 0.9686, 0.2528, 0.2431], ["Si", "1a", 0.9735, 0.636, 0.1179], ["P", "1a", 0.3611, 0.9151, 0.9799]], "relaxed_in": "r²SCAN", "before_relaxation": {"source": "a calculated one from the Open Quantum Materials Database", "space_group": "P1", "cell": {"a": 6.866, "b": 10.34, "c": 10.372, "alpha": 81.25, "beta": 83.68, "gamma": 71.37}, "sites": [["Pt", "1a", 0, 0, 0], ["Ge", "1a", 0.3453, 0.8013, 0.3482], ["Ge", "1a", 0.3465, 0.6728, 0.7229], ["Ge", "1a", 0.3491, 0.2943, 0.858], ["Ge", "1a", 0.4739, 0.1842, 0.4284], ["Ge", "1a", 0.4767, 0.0543, 0.8068], ["Ge", "1a", 0.477, 0.6862, 0.9344], ["Ge", "1a", 0.4809, 0.5586, 0.3052], ["Ge", "1a", 0.8447, 0.3581, 0.6644], ["Ge", "1a", 0.8552, 0.9743, 0.8041], ["Ge", "1a", 0.8568, 0.6073, 0.9167], ["Ge", "1a", 0.9686, 0.3626, 0.8774], ["Ge", "1a", 0.9742, 0.1179, 0.6162], ["Ge", "1a", 0.9768, 0.5037, 0.4879], ["Si", "1a", 0.3396, 0.5474, 0.1062], ["Si", "1a", 0.3414, 0.1716, 0.2221], ["Si", "1a", 0.3474, 0.0406, 0.6023], ["Si", "1a", 0.3503, 0.4197, 0.4795], ["Si", "1a", 0.4711, 0.3161, 0.0611], ["Si", "1a", 0.4719, 0.4344, 0.6795], ["Si", "1a", 0.4795, 0.8138, 0.5508], ["Si", "1a", 0.483, 0.9395, 0.1742], ["Si", "1a", 0.8332, 0.2218, 0.0521], ["Si", "1a", 0.8463, 0.74, 0.5346], ["Si", "1a", 0.8481, 0.8699, 0.1579], ["Si", "1a", 0.849, 0.1089, 0.4095], ["Si", "1a", 0.8547, 0.4835, 0.2843], ["Si", "1a", 0.9689, 0.8796, 0.3619], ["Si", "1a", 0.9735, 0.7478, 0.7367], ["Si", "1a", 0.974, 0.2495, 0.2405], ["Si", "1a", 0.9746, 0.6324, 0.1198], ["P", "1a", 0.3569, 0.9173, 0.9847]]}}, "values": {"formation_energy_eV_per_atom": 0.001, "energy_above_hull_meV_per_atom": 66, "cohesive_energy_eV_per_atom": 4.34, "band_gap_eV": 0.0, "states_at_fermi_level_per_eV_per_atom": 0.15, "unenhanced_sommerfeld_coefficient_mJ_per_K2_per_mol_of_atoms": 0.35, "density_g_per_cm3": 4.07, "volume_Å3_per_atom": 21.01, "magnetic_order": "none", "formation_energy_with_spin_orbit_eV_per_atom": 0.002, "band_gap_with_spin_orbit_eV": 0.0, "states_at_fermi_level_with_spin_orbit_per_eV_per_atom": 0.15, "dimensions_of_bonding": 3, "is_polar": true, "nearest_neighbours_Å": {"Si–P": 2.3, "Pt–Si": 2.31, "Si–Si": 2.34, "Ge–P": 2.36, "Ge–Si": 2.38}, "neighbours": {"Pt": "2 Si at 2.31 Å, 1 P at 2.32 Å and 1 Ge at 2.43 Å [PtSi₂PGe tetrahedron, angles 99 to 123°]", "Ge1, Ge2, Ge7 and Ge13": "3 Si at 2.39 to 2.42 Å and 1 Ge at 2.44 to 2.47 Å", "Ge3, Ge10 and Ge12": "2 Si at 2.40 Å and 2 Ge at 2.44 to 2.46 Å", "Ge4": "4 Si at 2.40 to 2.43 Å [tetrahedron]", "Ge5 and Ge6": "1 P at 2.36 Å, 1 Si at 2.40 to 2.41 Å and 2 Ge at 2.44 to 2.47 Å", "Ge8 and Ge11": "1 Si at 2.40 to 2.43 Å and 3 Ge at 2.44 to 2.46 Å", "Ge9": "1 Si at 2.38 Å, 1 Pt at 2.43 Å and 2 Ge at 2.44 and 2.45 Å", "Si1, Si7, Si12 and Si13": "2 Si at 2.34 to 2.38 Å and 2 Ge at 2.39 to 2.42 Å", "Si2, Si5, Si10 and Si14": "3 Si at 2.35 to 2.38 Å and 1 Ge at 2.40 to 2.43 Å", "Si3, Si4, Si6 and Si15": "1 Si at 2.34 to 2.36 Å and 3 Ge at 2.38 to 2.41 Å", "Si8": "1 P at 2.30 Å, 2 Si at 2.36 and 2.38 Å and 1 Ge at 2.40 Å", "Si9": "1 Pt at 2.31 Å, 2 Si at 2.35 and 2.36 Å and 1 Ge at 2.43 Å", "Si11": "1 Pt at 2.31 Å and 3 Si (1 at 2.36, 1 at 2.38 and 1 at 2.40 Å)", "Si16": "4 Si at 2.35 to 2.38 Å [tetrahedron, angles 103 to 112°]", "Si17": "3 Si (1 at 2.36, 1 at 2.38 and 1 at 2.40 Å) and 1 Ge at 2.40 Å", "P": "1 Si at 2.30 Å, 1 Pt at 2.32 Å and 2 Ge at 2.36 Å [PSiPtGe₂ tetrahedron, angles 106 to 114°]"}, "lowest_mixture_of_other_formulas": [{"formula": "Si", "share_of_atoms": 0.469}, {"formula": "Ge", "share_of_atoms": 0.406}, {"formula": "PtSi3P2", "space_group": "P1", "share_of_atoms": 0.094, "formation_energy_eV_per_atom": -0.458, "structure_is_from": "the Materials Project"}, {"formula": "PtSi", "space_group": "Pnma", "share_of_atoms": 0.031, "formation_energy_eV_per_atom": -0.69, "structure_is_from": "the Materials Project"}], "energy_above_that_mixture_meV_per_atom": 66}, "notes_on_the_results": {"notes": ["The formation energy is relative to fcc Pt, diamond Ge, diamond Si and black P (measured enthalpies usually start from red P or else from white P, which lies higher).", "No moments survive from a start with parallel spins."]}, "run_times": {"relaxation_and_ground_state": ["The learned potential PET-MAD, first guess at the structure, which DFT may not use (32 atoms): 16 s on 4 vCPUs (AMD EPYC).", "r²SCAN single point, 4 runs (32 atoms): from 22 s (18 k-points, spin-polarised) to 90 s (144 k-points) on 16 vCPUs (AMD EPYC), summing to 3.1 min.", "r²SCAN relaxation (32 atoms, 72 k-points, 7 steps): 94 s on 16 vCPUs (AMD EPYC).", "r²SCAN single point with band energies (32 atoms, 72 k-points, bands at 214 k-points): 2.0 min on 16 vCPUs (AMD EPYC).", "r²SCAN single point with density of states (32 atoms, 40 k-points, 320-point k-mesh for the density of states): 71 s on 16 vCPUs (AMD EPYC).", "r²SCAN+SOC single point with density of states (32 atoms, 40 k-points, 320-point k-mesh for the density of states): 4.2 min on 16 vCPUs (AMD EPYC).", "Together these used 3.2 vCPU-hours."]}}